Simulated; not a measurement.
{"formula": "La2MgAg4Al3", "space_group": "P-4m2", "property": "relaxed structure and formation energy", "method": {"name": "r²SCAN", "program": "dft", "known_error": "On alloys and other crystals with few anions or none in our tests, it missed measured formation enthalpies by 0.05 eV per atom and volumes by 1.5% on average. Its competing phases and elements may have used any of our builds. Put on one zero, their energies agreed within 0.13 meV per atom in nine of ten, but about one magnetic run in fifty ended in another state."}, "notes": ["A learned potential took the relaxation's first steps, and DFT finished it. No distortion of lower symmetry was looked for, except any that an order of spins or orbitals brings, so the crystal may be unstable against one.", "The hull is built from a list of measured and predicted phases of these elements, in the same method. Most of those were relaxed by a learned potential and then loosely by DFT, which in a few left the potential's cell as it was.", "In our tests the cohesive energies of 22 transition metals missed by 0.4 eV per atom on average, and a compound carries its elements' errors in proportion.", "The states at the Fermi level are averaged over about 0.1 eV.", "A label such as Ag1 counts that element's sites, in the structure's order.", "The formation energy is relative to double hcp La, hcp Mg, fcc Ag and fcc Al.", "Our list of phases has no other structure of this formula, so none was compared."], "caution": "Some of these results are doubtful; see the notes after them.", "values": {"formation_energy_eV_per_atom": -0.338, "energy_above_hull_meV_per_atom": 42, "cohesive_energy_eV_per_atom": 3.52, "band_gap_eV": 0.0, "states_at_fermi_level_per_eV_per_atom": 0.65, "unenhanced_sommerfeld_coefficient_mJ_per_K2_per_mol_of_atoms": 1.53, "density_g_per_cm3": 6.16, "volume_Å3_per_atom": 21.97, "magnetic_order": "ferromagnetic", "kind_of_order_is_decided_in_this_method": false, "net_moment_μB_per_formula_unit": 0.35, "dimensions_of_bonding": 3, "is_polar": false, "nearest_neighbours_Å": {"Ag–Al": 2.54, "Mg–Ag": 2.68, "La–Ag": 3.41}, "neighbours": {"La": "8 Ag (4 at 3.41 and 4 at 3.49 Å), 6 Al (4 at 3.43 and 2 at 3.57 Å) and 2 Mg at 3.57 Å", "Mg": "4 Ag at 2.68 Å, 4 Al at 3.22 Å and 4 La at 3.57 Å", "Ag1 and Ag2": "4 Al at 2.65 Å, 4 Ag at 3.22 Å and 4 La at 3.41 Å [distorted cuboctahedron]", "Ag3": "3 Al (1 at 2.54 and 2 at 2.68 Å), 2 Mg at 2.68 Å and 4 La at 3.49 Å", "Al1": "4 Ag at 2.68 Å, 4 Mg at 3.22 Å and 4 La at 3.57 Å [distorted cuboctahedron]", "Al2": "5 Ag (1 at 2.54 and 4 at 2.65 Å) and 4 La at 3.43 Å"}, "lowest_mixture_of_other_formulas": [{"formula": "LaMg2Ag4", "space_group": "I4/mmm", "share_of_atoms": 0.35, "formation_energy_eV_per_atom": -0.273, "structure_is_from": "OQMD"}, {"formula": "LaAgAl3", "space_group": "Cmcm", "share_of_atoms": 0.25, "formation_energy_eV_per_atom": -0.469, "structure_is_from": "Alexandria"}, {"formula": "La2Ag5Al5", "space_group": "Pmmm", "share_of_atoms": 0.2, "formation_energy_eV_per_atom": -0.394, "structure_is_from": "Alexandria"}, {"formula": "LaAgAl", "space_group": "Imm2", "share_of_atoms": 0.2, "formation_energy_eV_per_atom": -0.439, "structure_is_by_analogy": true}], "energy_above_that_mixture_meV_per_atom": 42}, "structure": {"cell": {"a": 4.554, "c": 10.593}, "sites": [["La", "2g", 0, 0.5, 0.2599], ["Mg", "1a", 0, 0, 0], ["Ag", "1c", 0.5, 0.5, 0.5], ["Ag", "1d", 0, 0, 0.5], ["Ag", "2g", 0, 0.5, 0.8675], ["Al", "1b", 0.5, 0.5, 0], ["Al", "2g", 0, 0.5, 0.628]], "relaxed_in": "r²SCAN", "before_relaxation": {"source": "a calculated one from the Alexandria database", "space_group": "P-4m2", "cell": {"a": 4.536, "c": 10.798}, "sites": [["La", "2g", 0, 0.5, 0.2593], ["Mg", "1a", 0, 0, 0], ["Ag", "1c", 0.5, 0.5, 0.5], ["Ag", "1d", 0, 0, 0.5], ["Ag", "2g", 0, 0.5, 0.8653], ["Al", "1b", 0.5, 0.5, 0], ["Al", "2g", 0, 0.5, 0.6292]]}}, "notes_on_the_results": {"notes": ["Its moments are too faint for the states to be ranked, so the kind of order isn't decided.", "DFT often gives a metal weak moments that the real one lacks, so this one's may not be real."]}, "run_times": {"relaxation_and_ground_state": ["The learned potential PET-MAD, first guess at the structure, which DFT may not use (10 atoms): 12 s on 4 vCPUs (AMD EPYC).", "r²SCAN single point, 8 runs: from 9 s (10 atoms, 144 k-points, light settings) to 3.0 min (20 atoms, 72 k-points, spin-polarised, light settings) on 4 vCPUs (AMD EPYC), summing to 6.2 min.", "r²SCAN single point, 2 runs (20 atoms, 72 k-points, spin-polarised, light settings): 20 to 27 s each on 16 vCPUs (AMD EPYC).", "r²SCAN relaxation (10 atoms, 196 k-points, spin-polarised, 5 steps): 26 s on 16 vCPUs (AMD EPYC).", "r²SCAN single point with band energies (10 atoms, 384 k-points, bands at 121 k-points, spin-polarised): 28 s on 16 vCPUs (AMD EPYC).", "Together these used 52 vCPU-minutes."]}}